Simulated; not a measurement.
{"formula": "Th2TaVN6", "space_group": "P2_1/c", "property": "Bader charges", "method": {"name": "r²SCAN, with Bader's analysis of the density", "program": "our DFT code", "known_error": "In our tests on over 100 crystals, our DFT code's and VASP's mean charges of an element differed by 0.01 e in the median, and by about 0.3 e at most, in perchlorates, where our DFT code's match a calculation with all the electrons."}, "notes": ["A Bader charge is not an oxidation state: in a salt it's usually smaller, and in an alloy it also counts how the atoms share the space.", "Our own script averages the atoms' charges, and gives any maximum of the density on a bond between two like atoms of a non-metal or metalloid to those atoms.", "The values leave out spin–orbit coupling."], "caution": "The crystal's structure or ground state is in some doubt; see the notes after the results.", "values": {"mean_charges_e": {"Th": 2.51, "Ta": 2.58, "V": 2.08, "N": -1.61}, "mean_basin_volumes_Å3": {"Th": 17.4, "Ta": 9.3, "V": 6.8, "N": 12.1}}, "structure": {"cell": {"a": 5.582, "b": 5.613, "c": 9.649, "beta": 125.24}, "sites": [["Th", "4e", 0.2544, 0.038, 0.7505], ["Ta", "2a", 0, 0, 0], ["V", "2d", 0.5, 0, 0.5], ["N", "4e", 0.1787, 0.0167, 0.256], ["N", "4e", 0.2551, 0.7011, 0.0405], ["N", "4e", 0.3375, 0.2104, 0.0405]], "relaxed_in": "r²SCAN", "starting_structure": "a calculated one from the Alexandria database"}, "ground_state": {"method": "r²SCAN", "program": "our DFT code", "energy_above_hull_meV_per_atom": 47, "magnetic_order": "none"}, "notes_on_the_results": {"notes": ["The remaining notes are on the crystal's structure and ground state.", "In r²SCAN, a gap as narrow as this crystal's is often half the real one, or less."]}, "run_times": {"this_property": ["Our DFT code, r²SCAN single point with Bader charges (20 atoms, 350 k-points): 26 s on 16 vCPUs (Intel Xeon)."]}}